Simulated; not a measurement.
{"formula": "La3CuSnSe7", "space_group": "P6_3", "property": "point defect", "of": {"defect": "Al on Sn's site"}, "method": {"name": "r²SCAN+rVV10 supercell at one k-point, searched from several starting structures in PBEsol, corrected for its size, and set against HSE06's band edges", "program": "VASP 6.6.1, with our DFT code for the band edges and the permittivity, and pydefect 0.10.1 for the correction", "known_error": "Twenty-four acceptors' levels were 0.26 eV from measured ones on average, and mostly too deep, and localised holes were up to 0.8 eV too deep; formation energies were 0.5 eV off for Schottky and Frenkel pairs, nearly all in halides, and a like calculation of neutral oxygen vacancies was 0.8 eV off."}, "notes": ["Charges from +1 to −1 were calculated, in a supercell of 48 atoms whose images lie 10.7 Å apart. There, at one mean-value k-point, away from Γ, VASP relaxed eight defect structures with PBEsol, and then, with r²SCAN+rVV10, the best at each charge that the defect held. A relaxation stops, often at its first step in the second functional, once it is predicted to gain under 4 meV more in the first or 8 meV in the second, and that gain is counted. One that runs out of steps may have up to 50 meV left. The size correction (after Kumagai and Oba) uses a static permittivity of 15.6 to 19.4 by axis.", "Only the nearest neighbours are listed, so longer bonds may be left out.", "The remaining notes are on the crystal's structure and ground state.", "r²SCAN+rVV10 puts Cu's and Ag's filled d levels too high, so such a compound's gap is typically 0.6 to 1.1 eV too narrow, and can close."], "caution": "Some of these results are doubtful; see the notes after them.", "values": {"host_band_gap_eV": 2.18, "stable_charges": [0, -1], "further_charges_may_be_stable": true, "transition_levels": [{"charges": "0/-1", "above_valence_band_eV": 0.23, "below_conduction_band_eV": 1.95}], "formation_energy_with_fermi_level_at_valence_band_top_eV": {"0": 0.36, "-1": 0.59}, "formation_energy_with_fermi_level_in_mid_gap_eV": -0.5, "growth_for_these_energies": {"favours_the_defect": "most", "chemical_potentials_from_elements_at_0_K_eV": {"Al": -1.97, "Sn": -0.9}, "in_equilibrium_with": ["solid LaCuSe₂ from the Materials Project", "solid La₁₀Se₁₉ from the Materials Project", "solid CuAlSe₂ from the Materials Project", "solid La₉Al₅Se₂₁ from the Materials Project"]}, "unpaired_electrons": {"0": 1, "-1": 0}}, "structure": {"cell": {"a": 10.719, "c": 6.313}, "sites": [["La", "6c", 0.1372, 0.3561, 0], ["Cu", "2a", 0, 0, 0.4624], ["Sn", "2b", "1/3", "2/3", 0.5805], ["Se", "2b", "1/3", "2/3", 0.1865], ["Se", "6c", 0.0858, 0.5702, 0.7452], ["Se", "6c", 0.099, 0.2532, 0.475]], "relaxed_in": "r²SCAN+rVV10", "starting_structure": "a calculated one from the Materials Project"}, "ground_state": {"method": "r²SCAN+rVV10", "program": "our DFT code", "energy_above_hull_meV_per_atom": 0, "magnetic_order": "none"}, "notes_on_the_results": {"notes": ["Aligned by the mean electrostatic potential, HSE06's valence-band top lies 0.35 eV below r²SCAN+rVV10's, and its conduction-band bottom 0.24 eV above r²SCAN+rVV10's, whose gap is 1.59 eV with the supercell's settings. These values leave out spin–orbit coupling, which narrows the ground state's gap by 0.08 eV. Unless it is said below, a deep level stays put while those edges move, so its depth changes by that edge's shift.", "At the level (0/−1) the hole is localised on a single Cu (one with 3 Se neighbours), though it is at the point of spreading. Its energy is taken from the orbital that it empties, in the distorted cell with that orbital filled, since r²SCAN would spread it out, and moves with the valence-band top from r²SCAN to HSE06. In our tests holes that spread this far over their neighbours came out 0.2 to 0.3 eV too deep in a cell of the usual size. So this acceptor may really be shallow. It isn't known whether the defect can turn positive, since no starting structure put a second hole into the first one's distortion.", "At a charge of −1, it has 4 Se at 2.35 to 2.40 Å, where Sn had 4 Se at 2.49 to 2.54 Å. At a charge of 0 the defect has the localised hole. 32% of its orbital is on one Cu, with 26% in all on three Se nearby. The Cu's 3 bonds to Se, of 2.36 Å, shorten by 0.01 Å.", "The following capture's numbers are only for information, and aren't settled, since the carrier is loosely trapped, and in GaN such a one's emission came out 0.8 eV too low. At a charge of 0 the defect can capture an electron from the conduction-band bottom, which frees 1.95 eV. The atoms then move, by 2.6 amu^½ Å in mass-weighted distance, and give 0.31 eV to phonons, so the emission peaks at 1.64 eV. Of that relaxation, 0.11 eV is the correction for the cell's size, mostly for the ions' polarisation beyond it. The motion and its forces are only those within the cell. By the forces that set off that motion, the phonons' mean energy is 19 meV, and so the Huang–Rhys factor is 17. That makes the band 0.18 eV wide at half its height in the cold, and 0.31 eV at 300 K. The two states' parabolas cross 2.1 eV up, which is the classical barrier to capture without light. Any error in HSE06's gap passes into these energies.", "With the Fermi level less than 1.59 eV below the conduction-band bottom its energy is below zero, so it would form until it had pushed the Fermi level back."]}, "run_times": {"this_property": ["Our DFT code, r²SCAN single point, 2 runs (24 atoms): 25 s (36 k-points) and 38 s (96 k-points) on 4 vCPUs (Intel Xeon 6975P-C).", "Our DFT code, r²SCAN single point with band energies, 3 runs (24 atoms): from 46 s (45 k-points, bands at 4 k-points) to 82 s (36 k-points, bands at 38 k-points) on 4 vCPUs (AMD EPYC), summing to 3.1 min.", "Our DFT code, HSE06 single point with band energies (24 atoms, 36 k-points, bands at 3 k-points): 8.8 min on 32 vCPUs (AMD EPYC).", "Our DFT code, r²SCAN DFPT Γ-point phonons, permittivity and Born charges with their ground state (24 atoms, 45 k-points, further k-points of its own for the field's response): 54 min on 4 vCPUs (AMD EPYC 7R43).", "pydefect, finite-size charge corrections, 11 runs: 2 to 3 s each on 4 vCPUs (AMD EPYC), summing to 28 s.", "Its runs, timed or not, include those on the perfect crystal, and any on an element, but not those behind its hull of competing phases."]}}